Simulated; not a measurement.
{"formula": "Ba3Fe2PtO9", "space_group": "C2/m", "property": "surface energy and work function", "of": {"face": "(0 0 1)", "terminations": ["Fe2PtO6, with Ba3O3 at 2.01 Å beneath it as cut", "Ba3O3, with Fe2PtO6 at 2.00 Å beneath it as cut"]}, "method": {"name": "r²SCAN on a slab", "program": "dft", "known_error": "In our r²SCAN tests on four faces of Fe and Ni, work functions were 0.25 to 1.0 eV too low, and Fe's mean surface energy matched measurement; other magnets' are untested."}, "notes": ["The slab was started in the crystal's magnetic order, and no other was tried at the face.", "The surface stress is rough: in our test on one face of a metal, it went from 0.8 to 1.9 N/m with the mesh and the thickness.", "The moments are sizes, for each element's outermost atoms, however deep those lie. Each is within a sphere whose radius is about 0.4 of its atom's shortest bond, so a change in that bond at the face changes the value by that alone.", "The cut breaks 25.3 Ba–O (2.80 to 2.83 Å), 4.2 Fe–O (1.97 to 1.99 Å) and 2.1 Pt–O (2.03 Å) bonds per nm², for the two new faces together.", "The slab's two sides differ, so its energy and stress are their means, and any pair of numbers is in the order of the terminations.", "The slab's atoms weren't shaken in DFT, so any distortion that orders the orbitals at the face may have been missed. In our tests with a U on six faces whose ions have a choice of orbitals, shaking lowered two surface energies, by 12 and 23%.", "The slab is bare and stoichiometric. A learned potential (PET-OMat) chose its cut and starting positions, from which r²SCAN relaxed it, with its middle held. A reconstruction may have been missed, and no other thickness was tried.", "The values leave out spin–orbit coupling.", "The remaining notes are on the crystal's structure and ground state.", "Without a U, r²SCAN can turn an insulating oxide or halide with moments into a metal.", "r²SCAN can give a metal moments that are too large, or that the real one lacks, and can choose the wrong order."], "caution": "Some of these results are doubtful; see the notes after them.", "structure": {"cell": {"a": 16.879, "b": 5.619, "c": 9.789, "beta": 124.99}, "sites": [["Ba", "2a", 0, 0, 0], ["Ba", "2d", 0, 0.5, 0.5], ["Ba", "4i", 0.1666, 0, 0.5004], ["Ba", "4i", 0.3321, 0, 0.0006], ["Fe", "4i", 0.0782, 0, 0.7452], ["Fe", "4i", 0.416, 0, 0.7546], ["Pt", "4i", 0.2522, 0, 0.2528], ["O", "2b", 0, 0.5, 0], ["O", "2c", 0, 0, 0.5], ["O", "4i", 0.1686, 0, 0.0014], ["O", "4i", 0.3373, 0, 0.5062], ["O", "8j", 0.0041, 0.2367, 0.7493], ["O", "8j", 0.164, 0.2418, 0.7481], ["O", "8j", 0.1663, 0.2491, 0.2507]], "relaxed_in": "r²SCAN", "starting_structure": "a calculated one from the Alexandria database", "slab": {"atoms": 60, "thickness_A": 16.0, "surface_cell": {"a": 5.62, "b": 8.89, "gamma": 108.4}}}, "values": {"mean_surface_energy_J_per_m2": 1.03, "work_function_eV": [6.15, 2.48], "mean_tensile_surface_stress_averaged_over_directions_N_per_m": 1.5, "outer_atoms_move_out_from_slab_middle_A": [{"Fe": -0.09, "Pt": 0.27, "O": {"least": 0.01, "greatest": 0.16}}, {"O": {"least": -0.13, "greatest": 0.02}, "Ba": -0.15}], "moment_within_spheres_of_topmost_atoms_μB": [{"Fe": 3.48}, {"Fe": {"least": 2.97, "greatest": 3.28}}], "their_moment_within_spheres_in_the_crystal_μB": [{"Fe": {"least": 2.93, "greatest": 3.6}}, {"Fe": {"least": 2.93, "greatest": 3.6}}]}, "ground_state": {"method": "r²SCAN", "program": "dft", "energy_above_hull_meV_per_atom": 74, "magnetic_order": "antiferromagnetic", "kind_of_order_is_decided_in_this_method": false}, "notes_on_the_results": {"notes": ["In r²SCAN+U (U = 2.5 eV on Fe) the crystal is a metal. Here it's relaxed and cut without the U, which our slabs keep only for closed shells, or for magnets with a clear gap. The slab's d or f electrons may still have settled in other orbitals than the crystal's, which isn't checked directly.", "Another cut of this face, which the learned potential puts about as low or lower, wasn't calculated to the end or failed a check.", "The remaining notes are on the crystal's structure and ground state.", "The crystal's relaxation began in space group P-3m1 with 15 atoms in the primitive cell, and didn't keep that symmetry.", "Another structure of this formula, one built by analogy with a form of Ba₃Fe₂TiO₉, in space group P6_3mc, lies 71 meV per atom below the crystal.", "The magnetic order is undecided, since the lowest states are too close to rank with confidence.", "Against the structure on which the magnetic orders were first compared, the lowest one's relaxation shifts atoms by up to 0.10 Å."]}, "run_times": {"this_property": ["The learned potential PET-OMat, first guess at the structure, which DFT may not use (60 atoms): 7 s on 4 vCPUs (Intel Xeon).", "The learned potential PET-OMat, screening and relaxations of candidate slabs, 5 runs: from 17 s (at most 96 atoms) to 8.9 min (at most 156 atoms, 4 faces) on 16 vCPUs (AMD EPYC), summing to 21 min.", "r²SCAN relaxation in a fixed cell (120 atoms, 21 k-points, spin-polarised, cell with vacuum, 19 steps): 44 min on 32 vCPUs (Intel Xeon).", "r²SCAN relaxation in a fixed cell, 4 runs (spin-polarised, cell with vacuum): from 6.3 min (60 atoms, 49 k-points, 11 steps) to 26 min (120 atoms, 14 k-points, 10 steps) on 16 vCPUs, summing to 61 min.", "r²SCAN single point (120 atoms, 40 k-points, spin-polarised, cell with vacuum): 13 min on 32 vCPUs (Intel Xeon).", "r²SCAN single point, 8 runs (spin-polarised): from 3.9 min (60 atoms, 300 k-points) to 25 min (120 atoms, 30 k-points, cell with vacuum) on 16 vCPUs, summing to 87 min.", "Together these used 75 vCPU-hours.", "These runs were for 5 cuts of its faces together."]}}